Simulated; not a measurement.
{"fragment": "CH4", "formula": "CH4", "covered_by": "CH3*, 12 in the cell, or 8.6 a nm²", "face": "Al₃Ta(110)", "about": "Part of a network of reactions for the thermal atomic layer deposition of Al3Ta on itself. The slab was cut from the crystal at rev-vdW-DF2's lattice (a = 3.846, c = 8.550 Å), and is 8.1 Å thick, with its lowest 57% of atoms held and Al outermost. In rev-vdW-DF2 it had the lowest surface energy of 23 endings of 9 low-index faces that aren't polar, each in its smallest cell, at chemical potentials midway between those of the film's equilibria with its two neighbouring solids. In rev-vdW-DF2's tests of this slab with Cl, CO and an adatom, a finer k-mesh than the energies' moved an energy of adsorption by up to 0.01 eV (0.7%), a wider cell (where the site was the same) by 0.01 eV (0.6%), and more held layers by 0.04 eV (2.3%), where the percentages are of those energies' mean size.", "method": "Plane-wave PAW DFT in our DFT code. rev-vdW-DF2 made the structures and vibrations, from starts that learned potentials proposed, and r²SCAN+rVV10, optB88-vdW and RPBE are single points on those structures. optB88-vdW is close kin to rev-vdW-DF2, so their agreement shows little. RPBE has no dispersion, so it binds large fragments too weakly, to the slab and to each other. A star marks what is adsorbed. Energies are electronic, with no zero-point energy unless they say so. PET-MAD ran with D3 dispersion. The slab is Al66Ta18, with its lowest 48 atoms held, in a cell of 1.40 nm² by 27.5 Å, with a dipole correction. Its k-mesh is 2×2 shifted for structures and 3×3 for energies, which are extrapolated from a Gaussian smearing of 0.2 eV. Each energy had a search for lower electronic states. rev-vdW-DF2's also tested for a magnet, and the other methods have spin only where it found one. In a bond or a structure the slab's atoms are marked (s) and the layer's (l), and z is from the slab's highest atom under the layer alone. Atoms count as bonded within 1.22 times the sum of their covalent radii plus 0.1 Å, and hollows of different stacking aren't told apart. Wavenumbers are with the slab held still, so by the reduced mass the stretch of a bond to one of its atoms is too low, by up to about half where that atom is much the lighter. The layer is held still too, so the stretch of a heavy atom's bond to one of its light atoms can be several times too low. The layer's copies are spectators, and whatever the equation names is added to them. Every structure has that same count, which stay whole on the slab but are arranged anew, and its energy is taken against the layer alone, as its own search arranged it, which needn't be the lowest way. What is added can squeeze the spectators into the rest of a small cell, which can cost more than on a wide face at this coverage. Only a metal atom that is added, bare or in a complex, may bond to spectators, and not if one of its ligands is their like. Any other bond to one counts as another species, and so as another step. Whether such a layer would form, or last at a process's temperature, isn't tested here.", "the_layer_alone_in_rev-vdW-DF2": {"copies_by_their_bonds": {"C to 1 Al": 9, "C to 1 Al and 1 Ta; H to 1 Ta": 3}}, "known_errors": ["Against 9 binding energies of H, O and small molecules on Ru, Rh and Ir, derived from measurements, the mean absolute error was 0.33 eV (29% of the mean size) in rev-vdW-DF2, 0.49 (43%) in r²SCAN+rVV10, 0.33 (29%) in optB88-vdW and 0.29 (25%) in RPBE. In rev-vdW-DF2, all of them were too strong. RPBE's error is mostly that of NH₃ and two alkanes, which it binds too weakly or not at all. In rev-vdW-DF2, 7 differences between them of over 0.2 eV (0.61 on average) were 25% off, and 100% had the right sign. So rev-vdW-DF2 missed our pass mark (0.2 eV and 25%, with differences under 50% off and 85% right in sign). Trends between faces are barely tested. No measured case had a halogen, a precursor or a large ligand, or was on Mo or a compound.", "That check is of clean faces. Among spectators only two values were checked, water's binding among O on Ru and CO's barrier to burning among O on Rh (with 0.44 of a layer, against the measured 0.5), and the mean absolute error was 0.18 eV (20% of the mean size) in rev-vdW-DF2, 0.33 (37%) in r²SCAN+rVV10, 0.18 (21%) in optB88-vdW and 0.27 (30%) in RPBE. These are too few for a pass.", "A lower arrangement may exist. A fragment that is no step's reactant has seldom had such a start.", "Of 161 random states and tops on covered faces, a search twice as long from another seed found one lower by over 0.1 eV for 29 (18%), by 1.12 eV at most, and only a higher one for 25. It found one for 1 of the 2 that had none.", "In 14 random cases with no spin in the narrower cells, VASP's r²SCAN+rVV10 gave the saddles' heights over their two ends within 0.008 eV of this program's on average (1.0% of their mean size), and 0.04 eV at worst."], "search": "The learned potential PET-MAD relaxed 68 starts, and then 32 changes to the lowest. Some were set aside, as one of the slab's atoms left its site (6 starts). Another learned potential relaxed the lowest again. DFT relaxed 5 of the proposed structures.", "reaction": "CH4(g) → CH4*", "its_energy_eV": {"covered": {"rev-vdW-DF2": -0.14, "r²SCAN+rVV10": -0.14, "optB88-vdW": -0.19, "RPBE": 0.05, "range": "0.24 eV, 185% of their mean size (0.05 eV without RPBE)", "signs": "differ, but only by RPBE's"}, "clean": {"rev-vdW-DF2": -0.13, "r²SCAN+rVV10": -0.14, "optB88-vdW": -0.17, "RPBE": 0.05}}, "rise_from_the_clean_face_eV": {"rev-vdW-DF2": 0.0, "r²SCAN+rVV10": 0.0, "optB88-vdW": -0.02, "RPBE": 0.01, "range": "0.03 eV, of values near zero (0.02 eV without RPBE)", "signs": "too near zero to tell"}, "in_rev-vdW-DF2": {"bonded": "it lies clear of the slab", "bonded_on_the_clean_face": "no bond to the slab", "bonds_to_the_slab_Å": "none, and the nearest contact is 4.96 Å", "own_bonds_Å": {"C1–H2": 1.1, "C1–H3": 1.1, "C1–H4": 1.1, "C1–H5": 1.1}, "bader_charge_e": -0.01, "bader_charges_e": {"C1": -0.0, "H2": -0.0, "H3": -0.0, "H4": 0.01, "H5": -0.0}, "work_function_eV": {"the_layer_alone": 4.65, "with_it": 4.63}, "wavenumbers_cm-1": "37 40 52 74 89 95 1287 1291 1293 1507 1508 2945 3050 3053 3060", "to_the_nearest_spectators_Å": ["H2–H(l) 2.58", "H2–H(l) 2.61", "H5–H(l) 2.71"], "structure_Å": "C1 0.00 0.00 4.79; H2 -0.73 0.73 4.42; H3 0.96 0.14 4.27; H4 0.14 0.14 5.86; H5 -0.37 -1.02 4.60; H(l) 0.18 2.27 2.55; H(l) -2.04 1.27 2.22; H(l) -2.15 -1.37 2.58"}, "run_times": ["a search for a fragment's layers with the learned potential PET-MAD (172 atoms): 5,309 s on 16 vCPUs (AMD EPYC).", "anneals by molecular dynamics, and relaxations with a learned potential, and not DFT (132 atoms): 122 s on one shared H100.", "relaxations with a learned potential, and not DFT, 2 runs (132 to 137 atoms): 1 to 2 s each on one shared H100.", "rev-vdW-DF2 relaxation of a slab in our DFT code, 9 runs (132 to 137 atoms): 141 to 346 s each on 16 vCPUs (AMD EPYC, Intel Xeon).", "rev-vdW-DF2 single point on a slab in our DFT code, with a search for lower electronic states, 4 runs (132 to 137 atoms): 30 to 420 s each on 16 vCPUs (AMD EPYC, Intel Xeon).", "a search for a fragment's poses with the learned potential PET-MAD (89 atoms): 128 s on 16 vCPUs (AMD EPYC).", "a search for a fragment's poses among spectators with the learned potential PET-MAD (137 atoms): 820 s on 16 vCPUs (Intel Xeon).", "r²SCAN+rVV10 single point on a slab in our DFT code, with a search for lower electronic states, 2 runs (132 to 137 atoms): 138 to 265 s each on 16 vCPUs (AMD EPYC, Intel Xeon).", "optB88-vdW single point on a slab in our DFT code, with a search for lower electronic states, 2 runs (132 to 137 atoms): 70 to 74 s each on 16 vCPUs (AMD EPYC).", "RPBE single point on a slab in our DFT code, with a search for lower electronic states, 2 runs (132 to 137 atoms): 42 to 51 s each on 16 vCPUs (AMD EPYC).", "rev-vdW-DF2 force constants of an adsorbate by finite differences in our DFT code (137 atoms): 788 s on 16 vCPUs (Intel Xeon)."]}